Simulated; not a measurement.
{"formula": "Ba2BiSbO6", "space_group": "Fm-3m", "property": "Mössbauer parameters", "of": {"nucleus": "121Sb"}, "method": {"name": "r²SCAN", "program": "dft", "known_error": "In our tests its isomer shifts missed 16 measured ones by 0.5 mm/s on average, and its quadrupole couplings missed 83 measured ones of various elements, three of them Sb's, by 10% in the median."}, "notes": ["The parameters are for atoms at rest. Velocities are for the γ ray of 37.13 keV.", "The isomer shift is against InSb, from the density at the nucleus by a straight line that is fitted to the measured shifts of 16 sites. In our tests that line put InSb itself at +0.47 mm/s, and not at zero. How well it ranks similar crystals hasn't been tested.", "The values leave out spin–orbit coupling.", "The remaining notes are on the crystal's structure and ground state.", "A measured crystal that otherwise matches it is reported with a distortion to a lower symmetry, which the calculated one lacks.", "A real form can lie above another if it is made at high pressure or temperature. DFT can also misrank two forms, as r²SCAN puts rutile above anatase, and hcp Co above bcc.", "With spin–orbit coupling a gap in r²SCAN is usually too narrow, so it needn't be nearer the real one than the gap without."], "caution": "The crystal's structure or ground state is in some doubt; see the notes after the results.", "values": {"sites": {"Sb": {"isomer_shift_mm_per_s": 7.54, "quadrupole_coupling_mm_per_s": 0}}}, "structure": {"cell": {"a": 8.578}, "sites": [["Ba", "8c", 0.25, 0.25, 0.25], ["Bi", "4a", 0, 0, 0], ["Sb", "4b", 0.5, 0.5, 0.5], ["O", "24e", 0.2678, 0, 0]], "relaxed_in": "r²SCAN", "starting_structure": "a calculated one from the Materials Project"}, "ground_state": {"method": "r²SCAN", "program": "dft", "energy_above_hull_meV_per_atom": 7, "magnetic_order": "none"}, "notes_on_the_results": {"notes": ["By Löwdin's projections, Sb's valence shell holds 0.97 s and 1.80 p electrons. These counts move charge from anions to cations, so they compare only between sites with like neighbours, and to about 0.03 electron. In a few test crystals an s electron was worth about −19 mm/s of shift, and a p electron +1.", "The remaining notes are on the crystal's structure and ground state.", "The crystal lies 7 meV per atom above another structure of this formula, a measured one (COD 2100574) in space group R-3.", "Without spin–orbit coupling, a wide gap in r²SCAN of an oxide of Bi is typically within about 10% of the measured edge of absorption."]}, "run_times": {"this_property": ["r²SCAN single point with electric field gradients (10 atoms, 6×6×6 k-mesh): 6 s on 4 vCPUs (AMD EPYC).", "r²SCAN single point (10 atoms, 6×6×6 k-mesh): 6 s on 4 vCPUs (AMD EPYC).", "Together these used 48 vCPU-seconds."]}}